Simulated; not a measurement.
{"material": "Hf0.5Zr0.5O2, as a (001) film at +3% biaxial strain", "series": ["Hf0.5Zr0.5O2, in a cell of 32 formula units, as a (001) film: the strain changes", "Fluorite oxides, in a cell of 32 formula units, as a (001) film at +3% strain: the host changes", "Hf0.5Zr0.5O2, in a cell of 32 formula units, as a film at +3% strain: the film's plane changes"], "method": "Plane-wave PAW DFT in our DFT code, with static nuclei, in a neutral periodic cell of 32 formula units, Hf16Zr16O64. Structures were searched with the learned potential PET-MAD, which also proposed the steps, and relaxed on r²SCAN+rVV10's forces at the k-point (¼, ¼, ¼). Values in r²SCAN, PBEsol and LDA are each relaxed again in that functional, on its own lattice, and HSE06's are single points on the r²SCAN+rVV10 structures. Energies, gaps and charges are taken on four k-points that include Γ, after a search for lower electronic states, which also tries spin in the main method, and in the others if the gap is narrow. A gap is between the last filled and the first empty level there, a defect's included. The smooth cutoff is centred at 570 eV, or 510 eV in HSE06. The film is a bulk cell with no surfaces, whose plane is held at this strain from the same composition's stress-free polar phase (positive is tensile). It can stretch and shear out of that plane. The polar phase's long axis is a, its polar and spacer layers alternate along b, and its polar axis is c. Space groups are those of the pure oxides. The starting state was tested for a plateau by relaxing its atoms further, towards 0.001 eV/Å, and then its cell if they moved, and any fall of over 0.5 meV per formula unit was kept. The reversed states and any minimum on a route weren't tested so. The cations are in one fixed quasi-random arrangement. Coordinations are Hoppe's effective ones, with their weighted bond lengths. Uniform reversal is a climbing elastic band on which the rows of anions along c are held in step, as is the ions' net shift along a and b. The atoms are otherwise free. A barrier is its top over the starting state. That top wasn't tested for a second unstable direction, so a lower way may lie beside it. The polarisation is half the charge that a reversal moves along c, by Berry phases. Those phases, and the images' and the reversed state's energies, are at (¼, ¼, ¼). The steepest slope is the field along c at which the band's own path would run downhill throughout. Nothing is relaxed in a field, so it only estimates the intrinsic coercive field. Real films switch by nuclei and moving walls, at lower fields. The free path holds no atoms, and its barrier depends on the cell's size. It was searched with PET-MAD, on which its way between the saddles rests. The other methods have only the saddle that is highest in the main one.", "known_errors": ["The checks against measurements give mean differences, for r²SCAN+rVV10 unless another method is named. Our marks were set beforehand. A value's is in brackets, and changes between compositions or stresses have to be within 50% of their size, with 80% going the right way.", "The polarisation by the tetragonal route, against spontaneous ones inferred from Y-doped HfO2 films: 12% off on 3 values (mark 20%). This met our marks.", "That polarisation, against √3 times the remanent one of (111) HfO2 films with Ce, Y or Zr: 2.1 times as large on 5 values (mark 20%); the changes are 46% off; 2 of 2 go the right way. This missed our marks. A remanent value counts only the part of a film that is polar and switches.", "The steepest slope of a uniform reversal's energy against its polarisation, on the route where it's least, against the coercive fields along c of (111) HfO2 films with Ce, Y or Zr: 7.7 times as large on 5 values (mark 50%). This missed our marks. Films switch by nuclei and moving walls.", "Barriers have no measured values. Other dopants weren't checked, nor the effects of vacancies or strain.", "VASP's r²SCAN+rVV10 differs by 4% on 22 barriers (of 74 meV per formula unit on average).", "In undoped crystals, on 24 barriers (of 106 meV per formula unit on average), the differences from the RPA are 5% for r²SCAN+rVV10, 7% for r²SCAN, 5% for PBEsol, 9% for LDA and 12% for HSE06.", "The free path is searched twice, the second time harder, and the lower sound one is kept. ", "Our DFT code warns that the Berry phases' mesh is coarse, but 2×2×4 k-points changed 15 polarisations by 0.3% at most.", "Another quasi-random arrangement of the dopants changed 48 uniform barriers by 11% on average, and 37 meV per formula unit at most."], "doubts": ["Some of these results are doubtful; see the notes after them."], "starting_state": {"r²SCAN+rVV10": {"a_b_c_A": [5.408, 5.191, 4.983], "volume_per_cation_site_A3": 34.97, "by_element": {"Hf": {"coordination": 6.5, "bond_A": 2.145, "bader_charge_e": 2.74}, "Zr": {"coordination": 6.5, "bond_A": 2.159, "bader_charge_e": 2.69}, "O": {"coordination": 3.3, "bond_A": 2.153, "bader_charge_e": -1.36}}, "mean_anion_shifts_from_fluorite_A": {"tetragonal_along_a": 0.397, "polar_along_c": 0.245, "antipolar_along_c": 0.26}, "mean_stress_in_the_plane_GPa": 11.6}, "gap_eV": {"r²SCAN+rVV10": 4.57, "HSE06": 5.71}}, "uniform_reversal": {"by the tetragonal structure": {"motion": "The threefold oxygens go back through their fluorite sites, and the same layers end polar.", "barrier_meV_per_formula_unit": null, "polarisation_uC_per_cm2": {"r²SCAN+rVV10": 40.9, "r²SCAN": 37.4, "PBEsol": 41.8, "LDA": 46.6}, "reversed_state's_energy_meV_per_formula_unit": {"r²SCAN+rVV10": -0.1, "r²SCAN": -0.1, "PBEsol": -0.1, "LDA": -0.1}, "no_field": "The r²SCAN+rVV10 band left this route.", "r²SCAN+rVV10": {"tetragonal_minimum": "none, so the band may pass by other structures", "note": "A structure on the way lies below both polar states, so they're only metastable against it.", "anions'_mean_travel_against_the_cations_A": 0.49, "effective_charge_of_an_anion_over_that_travel_e": -1.82, "images": {"charge_switched_uC_per_cm2": [0.0, 8.0, 23.6, 33.4, 41.0, 40.9, 40.9, 40.9, 40.7, 48.8, 59.2, 74.2, 81.7], "energy_meV_per_formula_unit": [0.0, 8.2, -9.4, -55.3, -61.1, 2.0, 34.0, 1.1, -63.8, -52.7, -6.2, 7.6, -0.1], "largest_force_left_eV_per_A": 0.03}}, "top": {"r²SCAN+rVV10": {"a_b_c_A": [5.408, 5.191, 5.091], "angles_deg": [90.0, 98.1, 90.0], "volume_per_cation_site_A3": 35.37, "by_element": {"Hf": {"coordination": 5.7, "bond_A": 2.092, "bader_charge_e": 2.72}, "Zr": {"coordination": 5.8, "bond_A": 2.112, "bader_charge_e": 2.68}, "O": {"coordination": 2.9, "bond_A": 2.102, "bader_charge_e": -1.35}}, "mean_anion_shifts_from_fluorite_A": {"tetragonal_along_a": 0.393, "polar_along_c": 0.0, "antipolar_along_c": 0.0}, "mean_stress_in_the_plane_GPa": 4.3}, "gap_eV": {"r²SCAN+rVV10": 4.93, "HSE06": 6.06}}}, "with the layers changing roles": {"motion": "The spacer layers turn polar as the polar ones turn into spacers. Halfway is the Pbcn structure, or the tetragonal one where the antipolar shift vanishes.", "barrier_meV_per_formula_unit": {"r²SCAN+rVV10": 7.7, "r²SCAN": 2.7, "PBEsol": 6.7, "LDA": 14.4, "HSE06": 1.1}, "HSE06_along_the_band": {"about": "The r²SCAN+rVV10 top is image 17, where the start is 0. HSE06 was run on each inner image whose r²SCAN+rVV10 energy over the start is positive and exceeds 80% of HSE06's at that top, and its highest counts as its top. Its own path wasn't relaxed.", "energy_by_image_meV_per_formula_unit": {"1": 0.2, "2": 0.5, "3": -5.3, "16": -4.2, "17": 1.1, "18": 0.8}}, "polarisation_uC_per_cm2": {"r²SCAN+rVV10": 40.9, "r²SCAN": 37.4, "PBEsol": 41.8, "LDA": 46.6}, "steepest_slope_as_a_field_there_and_back_MV_per_cm": {"r²SCAN+rVV10": [29.3, 31.7], "r²SCAN": [30.5, 33.2], "PBEsol": [31.3, 33.7], "LDA": [32.9, 36.1]}, "reversed_state's_energy_meV_per_formula_unit": {"r²SCAN+rVV10": -0.1, "r²SCAN": -0.1, "PBEsol": -0.1, "LDA": -0.1}, "antipolar_shift_near_halfway_A": {"r²SCAN+rVV10": 0.27, "r²SCAN": 0.27, "PBEsol": 0.27, "LDA": 0.27}, "r²SCAN+rVV10": {"note": "A structure on the way lies below both polar states, so they're only metastable against it.", "anions'_mean_travel_against_the_cations_A": 0.49, "effective_charge_of_an_anion_over_that_travel_e": -1.82, "images": {"charge_switched_uC_per_cm2": [0.0, 3.4, 6.8, 10.4, 14.6, 19.2, 25.1, 30.2, 34.6, 38.0, 44.0, 48.4, 53.1, 58.0, 63.5, 68.0, 71.6, 75.2, 78.8, 81.7], "energy_meV_per_formula_unit": [0.0, 3.5, 7.1, 4.3, -3.3, -12.0, -22.2, -40.9, -65.0, -88.3, -83.9, -56.4, -32.0, -16.3, -8.7, -1.5, 5.5, 7.8, 3.8, -0.1], "largest_force_left_eV_per_A": 0.07}}, "top": {"r²SCAN+rVV10": {"a_b_c_A": [5.408, 5.191, 5.008], "angles_deg": [89.9, 91.8, 90.0], "volume_per_cation_site_A3": 35.13, "by_element": {"Hf": {"coordination": 6.2, "bond_A": 2.124, "bader_charge_e": 2.73}, "Zr": {"coordination": 6.4, "bond_A": 2.151, "bader_charge_e": 2.69}, "O": {"coordination": 3.2, "bond_A": 2.139, "bader_charge_e": -1.36}}, "mean_anion_shifts_from_fluorite_A": {"tetragonal_along_a": 0.411, "polar_along_c": -0.208, "antipolar_along_c": 0.263}, "mean_stress_in_the_plane_GPa": 9.3}, "gap_eV": {"r²SCAN+rVV10": 4.62, "HSE06": 5.77}}}, "across the cation planes": {"motion": "The threefold oxygens go on through a plane of cations, by the Pbcm structure. That moves charge the opposite way to the other two routes.", "barrier_meV_per_formula_unit": {"r²SCAN+rVV10": 158.2, "r²SCAN": 183.4, "PBEsol": 159.3, "LDA": 139.6, "HSE06": 203.7}, "polarisation_uC_per_cm2": {"r²SCAN+rVV10": 73.3, "r²SCAN": 76.2, "PBEsol": 72.6, "LDA": 69.7}, "steepest_slope_as_a_field_there_and_back_MV_per_cm": {"r²SCAN+rVV10": [14.7, 14.8], "r²SCAN": [16.1, 16.2], "PBEsol": [14.8, 14.9], "LDA": [14.4, 14.4]}, "reversed_state's_energy_meV_per_formula_unit": {"r²SCAN+rVV10": -0.1, "r²SCAN": -0.1, "PBEsol": -0.1, "LDA": -0.1}, "r²SCAN+rVV10": {"anions'_mean_travel_against_the_cations_A": 0.755, "effective_charge_of_an_anion_over_that_travel_e": -2.12, "images": {"charge_switched_uC_per_cm2": [0.0, 9.2, 21.1, 36.9, 54.8, 73.3, 92.0, 110.1, 126.1, 137.5, 146.6], "energy_meV_per_formula_unit": [0.0, 9.7, 41.9, 92.8, 139.4, 158.0, 138.9, 91.3, 39.8, 9.4, -0.1], "largest_force_left_eV_per_A": 0.04}}, "top": {"r²SCAN+rVV10": {"a_b_c_A": [5.408, 5.191, 4.779], "volume_per_cation_site_A3": 33.54, "by_element": {"Hf": {"coordination": 6.5, "bond_A": 2.16, "bader_charge_e": 2.73}, "Zr": {"coordination": 6.6, "bond_A": 2.175, "bader_charge_e": 2.68}, "O": {"coordination": 3.2, "bond_A": 2.159, "bader_charge_e": -1.35}}, "mean_anion_shifts_from_fluorite_A": {"tetragonal_along_a": 0.375, "polar_along_c": 0.597, "antipolar_along_c": 0.597}, "mean_stress_in_the_plane_GPa": 14.0}, "gap_eV": {"r²SCAN+rVV10": 3.87, "HSE06": 5.01}}}}, "easiest_uniform_route": {"r²SCAN+rVV10": "with the layers changing roles", "r²SCAN": "with the layers changing roles", "PBEsol": "with the layers changing roles", "LDA": "with the layers changing roles", "HSE06": "with the layers changing roles"}, "lowest_free_path_found": {"search": "PET-MAD relaxed 14 paths, towards 3 reversed states. The one that was kept, by its r²SCAN+rVV10 top, began as the route by the tetragonal structure, taken as a moving front. It has 2 high summits in PET-MAD, of which r²SCAN+rVV10 refined 1.", "barrier_meV_per_formula_unit": {"r²SCAN+rVV10": 6.6, "r²SCAN": 1.9, "PBEsol": 5.8, "LDA": 13.2}, "note": "Its rows of oxygen are in step at its top, as at a saddle of uniform reversal, though a single atom can lead the motion there.", "PET-MAD": {"deepest_well_on_the_way_under_both_polar_states_meV_per_formula_unit": 108}, "r²SCAN+rVV10": {"barrier_eV_per_cell": 0.21, "rows_of_oxygen_at_the_top": {"under a fifth of the way": 8, "on their way": 0, "over four fifths of the way": 0}}, "top": {"r²SCAN+rVV10": {"a_b_c_A": [5.408, 5.191, 5.009], "angles_deg": [89.8, 92.0, 90.0], "volume_per_cation_site_A3": 35.14, "by_element": {"Hf": {"coordination": 6.3, "bond_A": 2.128, "bader_charge_e": 2.73}, "Zr": {"coordination": 6.3, "bond_A": 2.145, "bader_charge_e": 2.69}, "O": {"coordination": 3.2, "bond_A": 2.138, "bader_charge_e": -1.36}}, "mean_anion_shifts_from_fluorite_A": {"tetragonal_along_a": 0.412, "polar_along_c": 0.205, "antipolar_along_c": 0.261}, "mean_stress_in_the_plane_GPa": 9.2}, "gap_eV": {"r²SCAN+rVV10": 4.63, "HSE06": 5.77}}}, "changes": {"from": "Hf0.5Zr0.5O2, as a (001) film at 0% biaxial strain", "the barrier to uniform reversal with the layers changing roles, in meV per formula unit": "Not compared, as the two cases' bands pass by different structures halfway.", "the barrier to uniform reversal across the cation planes, in meV per formula unit": {"r²SCAN+rVV10": 7.7, "r²SCAN": 18.9, "PBEsol": 4.7, "LDA": -11.0, "HSE06": 19.9, "methods_agree_on_the_sign": "no"}, "the barrier on the lowest free path found, in meV per formula unit": {"r²SCAN+rVV10": -28.9, "r²SCAN": -34.4, "PBEsol": -26.6, "LDA": -21.5, "methods_agree_on_the_sign": "yes", "note": "The two paths lead to different reversed states, by different routes, which the methods can rank differently. The two paths differ in kind, as only one has its rows in step at its top."}, "the polarisation that reverses by the tetragonal structure, in μC/cm²": {"r²SCAN+rVV10": -12.9, "r²SCAN": -14.6, "PBEsol": -12.7, "LDA": -10.0, "methods_agree_on_the_sign": "yes"}, "the polarisation that reverses across the cation planes, in μC/cm²": {"r²SCAN+rVV10": 6.0, "r²SCAN": 7.7, "PBEsol": 5.7, "LDA": 2.9, "methods_agree_on_the_sign": "yes"}}, "r²SCAN+rVV10_structure_at_the_top_with_the_layers_changing_roles": {"cell_A": [[10.816, 0.0, 0.0], [0.0, 10.382, 0.0], [-0.317, 0.012, 10.01]], "fractional_positions": {"Hf": "0.0166 0.0039 0.0230; 0.0172 0.9934 0.5329; 0.9791 0.2610 0.7785; 0.0164 0.5058 0.5223; 0.9801 0.7620 0.2801; 0.2667 0.2459 0.5226; 0.2679 0.7571 0.5321; 0.4875 0.2602 0.2853; 0.4796 0.2618 0.7804; 0.5170 0.4929 0.0334; 0.5169 0.5047 0.5230; 0.4809 0.7612 0.2789; 0.7360 0.9919 0.7853; 0.7680 0.2559 0.0314; 0.7659 0.2454 0.5229; 0.7655 0.7472 0.0241", "Zr": "0.9873 0.2585 0.2858; 0.0155 0.4932 0.0333; 0.9864 0.7596 0.7856; 0.2312 0.9885 0.2804; 0.2372 0.9922 0.7850; 0.2661 0.2578 0.0333; 0.2380 0.4921 0.2861; 0.2297 0.4892 0.7793; 0.2641 0.7464 0.0242; 0.5145 0.0044 0.0237; 0.5165 0.9944 0.5325; 0.4868 0.7581 0.7857; 0.7313 0.9897 0.2792; 0.7377 0.4918 0.2851; 0.7298 0.4882 0.7807; 0.7662 0.7577 0.5330", "O": "0.1837 0.0956 0.1056; 0.0749 0.0980 0.3641; 0.1837 0.0944 0.6093; 0.0726 0.0986 0.8533; 0.1105 0.3602 0.1601; 0.1432 0.3626 0.4124; 0.0858 0.3784 0.6623; 0.1398 0.3581 0.9074; 0.1844 0.5921 0.1106; 0.0729 0.5978 0.3518; 0.1831 0.5975 0.6042; 0.0746 0.6002 0.8650; 0.0905 0.8746 0.1619; 0.1406 0.8578 0.4096; 0.1092 0.8619 0.6602; 0.1416 0.8646 0.9117; 0.4349 0.1576 0.1121; 0.3242 0.1540 0.3530; 0.4333 0.1541 0.6067; 0.3264 0.1514 0.8645; 0.3613 0.3895 0.1608; 0.3937 0.3881 0.4125; 0.3371 0.3714 0.6632; 0.3912 0.3922 0.9090; 0.4340 0.6523 0.1072; 0.3253 0.6530 0.3632; 0.4331 0.6556 0.6096; 0.3219 0.6541 0.8528; 0.3419 0.8746 0.1620; 0.3910 0.8902 0.4088; 0.3590 0.8883 0.6599; 0.3922 0.8875 0.9108; 0.6842 0.0970 0.1048; 0.5752 0.1005 0.3630; 0.6849 0.0940 0.6104; 0.5731 0.0965 0.8509; 0.6095 0.3611 0.1609; 0.6426 0.3623 0.4120; 0.5865 0.3771 0.6629; 0.6398 0.3564 0.9094; 0.6839 0.5935 0.1092; 0.5737 0.5983 0.3534; 0.6829 0.5965 0.6061; 0.5730 0.5973 0.8646; 0.5909 0.8743 0.1610; 0.6403 0.8589 0.4075; 0.6101 0.8620 0.6603; 0.6435 0.8618 0.9108; 0.9338 0.1553 0.1103; 0.8235 0.1540 0.3533; 0.9340 0.1533 0.6055; 0.8247 0.1511 0.8634; 0.8597 0.3880 0.1594; 0.8929 0.3889 0.4120; 0.8366 0.3711 0.6628; 0.8902 0.3900 0.9082; 0.9334 0.6543 0.1067; 0.8257 0.6528 0.3627; 0.9333 0.6559 0.6107; 0.8220 0.6536 0.8544; 0.8408 0.8737 0.1625; 0.8921 0.8923 0.4091; 0.8593 0.8907 0.6606; 0.8917 0.8893 0.9120"}}, "notes_on_the_results": {"doubts": ["In r²SCAN+rVV10 the band by the tetragonal structure falls into another phase, and has its top between two forms of that, so its top (34.4 meV per formula unit) isn't counted as this route's barrier, and nor are the other methods'.", "In r²SCAN+rVV10 the band with the layers changing roles passes through a structure 88 meV per formula unit below both polar states. The barrier that is given counts from the start, and the climb out of that structure is larger.", "In PET-MAD the free path passes through a structure 108 meV per formula unit below both polar states. The barrier that is given counts from the start, and the climb out of that structure is larger.", "The structure found as the free path's top lies no higher than an end of its path in HSE06 (-0.5 meV per formula unit), so it's no top there, and isn't given as a barrier."]}, "run_times": ["tighter r²SCAN+rVV10 relaxations of the phases in our DFT code, 5 runs (96 atoms): 73 to 134 s each on 8 vCPUs (AMD EPYC, Intel Xeon).", "one route's r²SCAN+rVV10 relaxations and elastic bands in our DFT code, with starts and steps from PET-MAD, 2 runs (96 atoms): 656 to 2,202 s each on 4 vCPUs (AMD EPYC).", "one route's r²SCAN+rVV10 relaxations and elastic bands in our DFT code, with starts and steps from PET-MAD (96 atoms): 1,410 s on 8 vCPUs (AMD EPYC).", "a search for paths with PET-MAD, and its r²SCAN+rVV10 saddles in our DFT code, 2 runs (96 atoms): 953 to 1,156 s each on 16 vCPUs (AMD EPYC).", "r²SCAN+rVV10 single points in our DFT code, with a search for lower electronic states and Bader charges (96 atoms): 772 s on 16 vCPUs (AMD EPYC).", "the phases, bands and saddle relaxed again in r²SCAN, in our DFT code, with steps from PET-MAD (96 atoms): 1,421 s on 8 vCPUs (AMD EPYC).", "tighter r²SCAN relaxations of the phases in our DFT code (96 atoms): 394 s on 8 vCPUs (AMD EPYC).", "r²SCAN single points in our DFT code, with a search for lower electronic states (96 atoms): 320 s on 16 vCPUs (AMD EPYC).", "the phases, bands and saddle relaxed again in PBEsol, in our DFT code, with steps from PET-MAD (96 atoms): 1,114 s on 8 vCPUs (AMD EPYC).", "tighter PBEsol relaxations of the phases in our DFT code (96 atoms): 185 s on 8 vCPUs (AMD EPYC).", "PBEsol single points in our DFT code, with a search for lower electronic states (96 atoms): 64 s on 16 vCPUs (AMD EPYC).", "the phases, bands and saddle relaxed again in LDA, in our DFT code, with steps from PET-MAD (96 atoms): 1,988 s on 8 vCPUs (AMD EPYC).", "tighter LDA relaxations of the phases in our DFT code (96 atoms): 158 s on 8 vCPUs (AMD EPYC).", "LDA single points in our DFT code, with a search for lower electronic states (96 atoms): 74 s on 16 vCPUs (AMD EPYC).", "HSE06 single points in our DFT code, with a search for lower electronic states (96 atoms): 68 s on one H200.", "r²SCAN+rVV10 single points in our DFT code, with a search for lower electronic states and Berry phases (96 atoms): 1,061 s on 16 vCPUs (AMD EPYC).", "r²SCAN single points in our DFT code, with a search for lower electronic states and Berry phases (96 atoms): 1,149 s on 16 vCPUs (AMD EPYC).", "PBEsol single points in our DFT code, with a search for lower electronic states and Berry phases (96 atoms): 307 s on 16 vCPUs (AMD EPYC).", "LDA single points in our DFT code, with a search for lower electronic states and Berry phases (96 atoms): 402 s on 16 vCPUs (AMD EPYC).", "HSE06 single points in our DFT code, with a search for lower electronic states (96 atoms): 49 s on one H100."]}